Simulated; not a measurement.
{"material": "P2₁/m MoTe₂(001) on P-6m2 MoP(10-11)", "family": "joints between two conductors", "design": {"substrate": "MoP", "film": "MoTe2 P2_1/m", "fit": 1}, "method": "One abrupt interface between two stoichiometric slabs in vacuum, at 0 K, with the film strained to the substrate. Indices are on the axes of each space group's standard setting. Each crystal was relaxed beforehand in r²SCAN+rVV10 in VASP. The learned potential PET-MAD ranked its faces and endings, and with D3 chose the arrangement, and but for magnetic metals and some other magnets set the film's thinning and inner displacements and each slab's far face, which DFT holds as they are. r²SCAN+rVV10 in our DFT code (PAW, 480 eV, dipole correction) relaxed up to 6 Å on each side of the interface, and the same atoms of each slab alone, for up to three pairs of endings. The values are those of the pair with the highest work of separation less the cost of its two cuts, which is the potential's less what the bare slabs gain in DFT.", "check_against_measurements": {"summary": "The works were compared with published values for 30 pairs. The 6 pairs of solid elements, whose values rest on estimated surface energies, were 0.27 J/m² off (root mean square), but the 24 of a metal on a carbide, nitride or boride, mostly measured as liquid drops and then raised by 28% (the median by which the solid metals' calculated surface energies exceed their liquids' measured surface tensions), were 1.3 J/m² too high on average, and their differences hardly beat predicting none (1.15 against 1.26 J/m²). The work functions of 41 faces, nearly all of elements, were 0.31 eV off, and 0.11 eV too low on average. Works between other compounds, and the distance, are unchecked. About a fifth of the library was added after this comparison: most of its magnets, ordered alloys and semimetals, every crystal of over 24 atoms, and those with Pr, Nd or a noble gas.", "properties": {"work of separation": {"bar": "missed, with an error in a change of 1.18 J/m², against a bar of 0.45 and 1.44 for predicting no change", "least_change_taken_as_resolved": "1.45 J/m²"}, "contact potential": {"bar": "missed, with an error in a change of 0.41 eV, against a bar of 0.30 and 0.82 for predicting no change", "least_change_taken_as_resolved": "0.45 eV"}}}, "warnings": ["Nothing tests how far the two crystals would react in time, or whether this interface could be grown. Other faces, endings or oxygen contents can give very different values."], "caution": "Some of these results are doubtful; see the notes after them.", "substrate": {"formula": "MoP", "space_group": "P-6m2", "lattice_lengths_A": [3.229, 3.229, 3.18], "face": "(10-11)", "cells_in_the_ending": 1, "outer_planes_before_relaxing": "Mo, P at 0.4 Å, Mo at 2.1 Å, P at 2.5 Å", "on_the_relaxed_bare_face": "each element's outermost atom lies at a depth of 0.0 Å for P and 0.0 Å for Mo", "bare_work_function_eV": 4.4}, "film": {"formula": "MoTe2", "space_group": "P2_1/m", "lattice_lengths_A": [6.331, 3.497, 14.167], "face": "(001)", "cells_in_the_ending": 1, "outer_planes_before_relaxing": "Te, Te at 0.6 Å, Mo₂ at 2.1 Å", "on_the_relaxed_bare_face": "each element's outermost atom lies at a depth of 0.0 Å for Te and 1.9 Å for Mo", "note": "The lattice lengths are the unstrained crystal's, and the bare levels the strained film's.", "bare_work_function_eV": 4.72}, "fit": "3 cells of MoTe₂(001) on 5 of MoP(10-11), with [100] along [1-10-1], in 68.4 Å² and 96 atoms; the film is strained by +4.9% and −1.9% in the plane and −1.9% along its normal", "values": {"work_of_separation_J_per_m2": 1.25, "shortest_distance_across_A": 2.67, "contact_potential_eV": 0.31}, "standard_errors": {"contact_potential_eV": 0.02}, "definitions": {"work_of_separation_J_per_m2": "The energy to part the interface into two relaxed slabs, with the film still strained.", "shortest_distance_across_A": "The shortest distance between an atom of the substrate and one of the film.", "contact_potential_eV": "The film's work function less the substrate's, on the bare faces that join.", "standard_errors": "Rough allowances for tied endings, a field in a slab, charge in r²SCAN's bands or a semimetal's gap on the k-mesh. They aren't statistical, and leave out the method's own error."}, "search": ["the learned potential PET-MAD, with D3's dispersion, relaxed 32 placings of 2 pairs of endings, and has a work of separation of 1.36 J/m² for this one", "MoP ends, before relaxing and in one cell of its face, in Mo, P at 0.4 Å, Mo at 2.1 Å, P at 2.5 Å", "MoTe₂ ends, before relaxing and in one cell of its face, in Te, Te at 0.6 Å, Mo₂ at 2.1 Å"], "other_endings": ["in the same DFT with MoTe₂ ending in another arrangement of the same planes, which ranks 0.00 J/m² behind: contact potential +0.35 eV and work of separation 1.24 J/m², with a bare work function of 4.75 eV for MoTe₂ and Te–Mo nearest across (its joined cell's furthest atom, of Te, moved 0.36 Å)", "another pair of endings ties with the first, in this ranking or in the potential's alone, so its values could have come first"], "bonding": "shortest distance across 2.67 Å (Te–Mo, the film's atom first); contacts within 1.17 times their covalent radii and 0.7 Å of both atoms' shortest: Te–Mo 7.3 per nm² at 2.67–2.97 Å", "structure": {"cell_A": [[4.844, 4.235, 0.0], [-6.458, 8.469, 0.0], [0.0, 0.0, 38.4]], "symbols": "P Mo P Mo P Mo P Mo P Mo P Mo P Mo P Mo P Mo P Mo P Mo P Mo P Mo P Mo P Mo P Mo P Mo P Mo P Mo P Mo P Mo P Mo P Mo P Mo P Mo P Mo P Mo P Mo P Mo P Mo Te Te Mo Mo Te Te Te Te Mo Mo Te Te Te Te Mo Mo Te Te Te Te Mo Mo Te Te Te Te Mo Mo Te Te Te Te Mo Mo Te Te", "substrate_atoms": 60, "positions_from_the_learned_potential_A": [[-0.0, 9.64, 7.16], [-4.85, 7.85, 7.67], [-1.62, 11.44, 9.3], [-0.0, 9.61, 9.66], [-1.62, 9.01, 11.4], [-1.62, 11.43, 11.75], [-4.85, 6.59, 13.5], [-1.63, 9.01, 13.83], [-1.62, 12.63, 15.59], [-4.84, 6.58, 15.93], [-1.62, 10.11, 17.7], [-3.28, 8.32, 17.96], [1.61, 5.41, 7.16], [1.61, 7.85, 7.67], [-0.0, 7.21, 9.3], [1.61, 5.37, 9.66], [-0.0, 4.77, 11.4], [-0.0, 7.19, 11.75], [1.62, 6.59, 13.5], [0.0, 4.78, 13.84], [0.01, 8.4, 15.52], [1.63, 6.61, 15.94], [0.01, 5.96, 17.79], [-1.6, 4.15, 17.95], [-1.62, 5.41, 7.16], [-1.62, 7.85, 7.67], [-3.23, 7.21, 9.3], [-1.62, 5.37, 9.66], [-3.23, 4.77, 11.4], [-3.23, 7.19, 11.75], [-1.62, 6.59, 13.5], [-3.22, 4.78, 13.82], [-3.24, 8.4, 15.6], [-1.62, 6.6, 15.93], [-3.23, 5.94, 17.82], [0.02, 8.35, 17.85], [-3.23, 9.64, 7.16], [3.23, 3.62, 7.67], [1.61, 2.97, 9.3], [-3.23, 9.61, 9.66], [-4.85, 9.01, 11.4], [1.61, 2.96, 11.75], [-3.24, 10.83, 13.51], [-4.84, 9.01, 13.84], [1.62, 4.19, 15.58], [-3.24, 10.82, 15.94], [1.6, 1.71, 17.87], [-1.64, 12.55, 17.93], [-0.0, 1.17, 7.16], [-0.0, 3.62, 7.67], [-1.62, 2.97, 9.3], [-0.0, 1.14, 9.66], [3.23, 4.77, 11.4], [-1.62, 2.96, 11.75], [0.0, 2.36, 13.51], [3.24, 4.78, 13.84], [-1.6, 4.18, 15.59], [0.02, 2.37, 15.96], [3.29, 5.99, 17.81], [1.64, 4.14, 17.9], [-5.39, 8.58, 31.24], [-1.9, 9.27, 30.66], [-3.77, 7.59, 29.31], [-1.73, 11.65, 29.11], [-3.6, 9.97, 27.8], [-0.11, 10.65, 27.19], [-2.04, 8.87, 24.19], [-5.45, 8.31, 23.84], [-3.69, 10.09, 22.4], [-0.82, 10.3, 22.27], [-3.67, 7.67, 20.86], [-2.37, 11.28, 20.37], [-1.08, 2.94, 31.24], [2.41, 3.62, 30.66], [0.54, 1.94, 29.31], [2.58, 6.0, 29.11], [0.7, 4.32, 27.8], [4.19, 5.0, 27.19], [2.27, 3.25, 24.47], [-1.24, 2.57, 23.94], [0.6, 4.22, 22.57], [3.48, 4.47, 22.4], [0.46, 1.85, 21.03], [1.8, 5.22, 20.44], [-3.24, 5.76, 31.24], [0.25, 6.44, 30.66], [-1.61, 4.76, 29.31], [0.42, 8.83, 29.11], [-1.45, 7.14, 27.8], [2.04, 7.82, 27.19], [0.12, 6.09, 24.42], [-3.36, 5.33, 23.69], [-1.39, 6.89, 22.35], [1.44, 7.08, 22.27], [-1.61, 4.54, 20.83], [-0.18, 8.34, 20.49]], "relaxed_positions_A": [[-0.0, 9.64, 7.16], [-4.85, 7.85, 7.67], [-1.62, 11.44, 9.3], [-0.0, 9.61, 9.66], [-1.62, 9.01, 11.4], [-1.62, 11.43, 11.75], [-4.85, 6.61, 13.51], [-1.63, 9.04, 13.83], [-1.62, 12.68, 15.59], [-4.84, 6.63, 15.95], [-1.61, 10.15, 17.73], [-3.3, 8.38, 17.98], [1.61, 5.41, 7.16], [1.61, 7.85, 7.67], [-0.0, 7.21, 9.3], [1.61, 5.37, 9.66], [-0.0, 4.77, 11.4], [-0.0, 7.19, 11.75], [1.62, 6.61, 13.51], [-0.0, 4.81, 13.85], [-0.01, 8.45, 15.51], [1.62, 6.66, 15.95], [-0.0, 6.0, 17.79], [-1.6, 4.22, 17.96], [-1.62, 5.41, 7.16], [-1.62, 7.85, 7.67], [-3.23, 7.21, 9.3], [-1.62, 5.37, 9.66], [-3.23, 4.77, 11.4], [-3.23, 7.19, 11.75], [-1.61, 6.62, 13.51], [-3.22, 4.8, 13.83], [-3.24, 8.45, 15.59], [-1.63, 6.65, 15.95], [-3.24, 5.97, 17.84], [0.01, 8.4, 17.87], [-3.23, 9.64, 7.16], [3.23, 3.62, 7.67], [1.61, 2.97, 9.3], [-3.23, 9.61, 9.66], [-4.85, 9.01, 11.4], [1.61, 2.96, 11.75], [-3.24, 10.85, 13.51], [-4.85, 9.04, 13.84], [1.62, 4.25, 15.57], [-3.25, 10.86, 15.97], [1.61, 1.79, 17.88], [-1.6, 12.63, 17.94], [-0.0, 1.17, 7.16], [-0.0, 3.62, 7.67], [-1.62, 2.97, 9.3], [-0.0, 1.14, 9.66], [3.23, 4.77, 11.4], [-1.62, 2.96, 11.75], [0.0, 2.38, 13.52], [3.24, 4.8, 13.84], [-1.61, 4.23, 15.58], [0.02, 2.41, 15.97], [3.28, 6.04, 17.83], [1.66, 4.22, 17.92], [-5.44, 8.66, 31.36], [-1.95, 9.34, 30.77], [-3.82, 7.66, 29.43], [-1.78, 11.73, 29.23], [-3.66, 10.04, 27.92], [-0.17, 10.72, 27.31], [-2.13, 8.94, 24.23], [-5.56, 8.35, 23.85], [-3.8, 10.13, 22.44], [-0.98, 10.36, 22.26], [-3.79, 7.72, 20.83], [-2.52, 11.34, 20.34], [-1.14, 3.01, 31.36], [2.35, 3.7, 30.77], [0.49, 2.02, 29.43], [2.52, 6.08, 29.23], [0.65, 4.4, 27.92], [4.14, 5.08, 27.31], [2.14, 3.26, 24.53], [-1.36, 2.6, 23.96], [0.53, 4.24, 22.61], [3.36, 4.47, 22.43], [0.34, 1.87, 21.04], [1.7, 5.26, 20.48], [-3.29, 5.84, 31.36], [0.2, 6.52, 30.77], [-1.67, 4.84, 29.43], [0.37, 8.9, 29.23], [-1.5, 7.22, 27.92], [1.98, 7.9, 27.31], [-0.02, 6.1, 24.45], [-3.51, 5.4, 23.67], [-1.5, 6.98, 22.39], [1.32, 7.1, 22.31], [-1.71, 4.58, 20.87], [-0.27, 8.38, 20.53]], "largest_force_eV_per_A": 0.026}, "notes_on_the_results": {"warnings": ["MoTe₂ has few states at its Fermi level, which its faces, strain or doping can therefore move, and it's calculated without spin–orbit coupling."]}, "run_times": ["structure search with the learned potential PET-MAD and D3 (96 atoms): 146 s on 16 vCPUs (AMD EPYC).", "r²SCAN+rVV10 relaxation of a slab in our DFT code, 5 runs (36 to 96 atoms): 62 to 460 s each on 16 vCPUs (AMD EPYC, Intel Xeon).", "r²SCAN+rVV10 single point of a slab in our DFT code, 2 runs (96 atoms): 214 to 246 s each on 60 vCPUs (Intel Xeon).", "r²SCAN+rVV10 single point of a slab in our DFT code, 3 runs (36 to 60 atoms): 48 to 148 s each on 16 vCPUs (AMD EPYC, Intel Xeon)."]}